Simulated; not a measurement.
{"formula": "La3NiIr", "space_group": "C2/m", "property": "relaxed structure and formation energy", "method": {"name": "r²SCAN", "program": "our DFT code", "known_error": "On alloys and other crystals with few anions or none in our tests, it missed measured formation enthalpies by 0.05 eV per atom and volumes by 1.5% on average. Its competing phases and elements may have used any of our builds. Put on one zero, their energies agreed within 0.13 meV per atom in nine of ten, but about one magnetic run in fifty ended in another state."}, "notes": ["A learned potential took the relaxation's first steps, and DFT finished it. No distortion of lower symmetry was looked for, except any that an order of spins or orbitals brings, so the crystal may be unstable against one.", "The values with spin–orbit coupling rest on a further run, with no atom moved. All the others leave it out. In our tests on six compounds, our DFT code and VASP differed by 0.01 eV per atom on average in the coupling's effect on the formation energy.", "The hull is built from a list of measured and predicted phases of these elements, in the same method. Most of those were relaxed by a learned potential and then loosely by DFT, which in a few left the potential's cell as it was.", "In our tests the cohesive energies of 22 transition metals missed by 0.4 eV per atom on average, and a compound carries its elements' errors in proportion.", "The states at the Fermi level are averaged over about 0.1 eV.", "A label such as La1 counts that element's sites, in the structure's order.", "The formation energy is relative to double hcp La, ferromagnetic fcc Ni and fcc Ir.", "Our list of phases has no other structure of this formula, so none was compared."], "structure": {"cell": {"a": 14.397, "b": 4.308, "c": 9.794, "beta": 105.37}, "sites": [["La", "4i", 0.0428, 0, 0.3007], ["La", "4i", 0.3171, 0, 0.3757], ["La", "4i", 0.358, 0, 0.9995], ["Ni", "4i", 0.3219, 0, 0.6885], ["Ir", "4i", 0.1635, 0, 0.8103]], "relaxed_in": "r²SCAN", "before_relaxation": {"source": "a calculated one from the Alexandria database", "space_group": "C2/m", "cell": {"a": 14.588, "b": 4.307, "c": 9.758, "beta": 105.1}, "sites": [["La", "4i", 0.0385, 0, 0.3028], ["La", "4i", 0.3135, 0, 0.3743], ["La", "4i", 0.3582, 0, 0.9959], ["Ni", "4i", 0.3261, 0, 0.6868], ["Ir", "4i", 0.1634, 0, 0.8121]]}}, "values": {"formation_energy_eV_per_atom": -0.468, "energy_above_hull_meV_per_atom": 49, "cohesive_energy_eV_per_atom": 5.18, "band_gap_eV": 0.0, "states_at_fermi_level_per_eV_per_atom": 0.73, "unenhanced_sommerfeld_coefficient_mJ_per_K2_per_mol_of_atoms": 1.73, "density_g_per_cm3": 7.57, "volume_Å3_per_atom": 29.29, "magnetic_order": "none", "formation_energy_with_spin_orbit_eV_per_atom": -0.452, "band_gap_with_spin_orbit_eV": 0.0, "states_at_fermi_level_with_spin_orbit_per_eV_per_atom": 0.75, "dimensions_of_bonding": 3, "is_polar": false, "nearest_neighbours_Å": {"Ni–Ir": 2.84, "La–Ir": 2.88}, "neighbours": {"La1": "1 Ir at 2.88 Å, 2 Ni at 2.89 Å and 9 La at 3.82 to 4.19 Å", "La2": "2 Ir at 2.88 Å, 3 Ni (2 at 2.89 and 1 at 3.05 Å) and 4 La (1 at 3.82, 1 at 3.88 and 2 at 3.92 Å)", "La3": "3 Ir at 2.92 Å, 1 Ni at 2.95 Å and 8 La at 3.79 to 4.19 Å", "Ni": "1 Ir at 2.84 Å and 6 La (4 at 2.89, 1 at 2.95 and 1 at 3.05 Å)", "Ir": "1 Ni at 2.84 Å and 6 La (3 at 2.88 and 3 at 2.92 Å)"}, "lowest_mixture_of_other_formulas": [{"formula": "La2Ir", "space_group": "Pnma", "share_of_atoms": 0.6, "formation_energy_eV_per_atom": -0.685, "structure_is_from": "Alexandria"}, {"formula": "LaNi", "space_group": "Cmcm", "share_of_atoms": 0.4, "formation_energy_eV_per_atom": -0.264, "structure_is_from": "the Materials Project"}], "energy_above_that_mixture_meV_per_atom": 49}, "notes_on_the_results": {"notes": ["No lower state came from starting with parallel or opposed spins."]}, "run_times": {"relaxation_and_ground_state": ["The learned potential PET-OMat, first guess at the structure, which DFT may not use (10 atoms): 9 s on 4 vCPUs (AMD EPYC).", "Our DFT code, r²SCAN single point, 2 runs (10 atoms): 14 s (120 k-points, light settings) and 46 s (36 k-points, spin-polarised) on 4 vCPUs (AMD EPYC).", "Our DFT code, r²SCAN single point, 10 runs (10 atoms): from 11 s to 19 s (both of those: 120 k-points, spin-polarised, light settings) on 16 vCPUs (AMD EPYC), summing to 2.6 min.", "Our DFT code, r²SCAN relaxation (10 atoms, 144 k-points, 6 steps): 25 s on 16 vCPUs (AMD EPYC).", "Our DFT code, r²SCAN single point with band energies (10 atoms, 180 k-points, bands at 229 k-points): 22 s on 16 vCPUs (AMD EPYC).", "Our DFT code, r²SCAN single point with density of states (10 atoms, 81 k-points, 648-point k-mesh for the density of states): 15 s on 16 vCPUs (AMD EPYC).", "Our DFT code, r²SCAN+SOC single point with density of states (10 atoms, 81 k-points, 648-point k-mesh for the density of states): 90 s on 16 vCPUs (AMD EPYC).", "Together these used 88 vCPU-minutes."]}}